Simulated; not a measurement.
{"series": "The intrinsic stacking fault on (1 1 1) in fcc Cu(1−x)Al(x)", "what_changes": "the composition", "about": "These values are gathered from the members' own records, and the series may have further members that aren't given here. A pair of members is compared in the methods that have both. The methods disagree on it if two put it in opposite orders, each by more than any stated margin, and it's otherwise too close to tell if one is within that margin. Signs are counted likewise. A percentage is null where the mean size is within the margin. Agreement between methods doesn't show that they're right.", "quantities": [{"quantity": "the fault's energy, in mJ/m²", "methods_and_checks": ["r²SCAN relaxed a member in the DFT code, with plane waves and PAW, and any other functional is a single point on that structure, scaled to its own volume but for HSE06 and TASK. The changes from the pure host missed their check against six measured alloys, of Cu, Ag, Ni and Ge. All fell, as measured, but five fell too far, and the median error was 91% (19 mJ/m²). In Cu that can take the energy below zero, where the measured ones stay positive. The one semiconductor was GeSi, whose measured change is within its own error. Real alloys needn't be random."], "members": [{"member": "x = 0", "r2SCAN": 48.1, "PBEsol": 46.1, "RPBE": 36.2}, {"member": "x = 0.083", "note": "Its 3 quasirandom cells span 2.5 mJ/m².", "r2SCAN": 5.4, "PBEsol": 2.3, "RPBE": 6.1}, {"member": "x = 0.167", "note": "Its 3 quasirandom cells span 9.8 mJ/m².", "r2SCAN": -14.6, "PBEsol": -17.2, "RPBE": -6.5}], "agreement": {"margin": 3.0, "all methods": {"on_each_member's_sign": {"agree": 2, "disagree": 0, "too_close_to_tell": 1}, "on_each_pair's_order": {"agree": 3, "disagree": 0}}, "PBEsol against r2SCAN": {"on_each_member's_sign": {"agree": 2, "disagree": 0, "too_close_to_tell": 1}, "on_each_pair's_order": {"agree": 3, "disagree": 0}, "mean_difference": -2.57, "mean_absolute_difference_as_percent_of_the_mean_size": 11.3, "mean_absolute_difference_in_changes_between_members_as_percent_of_their_mean_size": 1.8}, "RPBE against r2SCAN": {"on_each_member's_sign": {"agree": 3, "disagree": 0}, "on_each_pair's_order": {"agree": 3, "disagree": 0}, "mean_difference": -1.03, "mean_absolute_difference_as_percent_of_the_mean_size": 30.4, "mean_absolute_difference_in_changes_between_members_as_percent_of_their_mean_size": 31.9}}}]}